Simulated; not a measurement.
{"formula": "Bi2Rh2O7", "space_group": "Fd-3m", "property": "plasma frequency and Fermi velocity", "method": {"name": "r²SCAN", "program": "The DFT code and BoltzTraP2 26.3.1", "known_error": "In our tests on 28 metals, its plasma frequencies missed the measured ones by 13% in the median and were mostly too high, most of all in the magnets Fe and FeSn, at 1.7 and 2.6 times the measured."}, "notes": ["BoltzTraP2 interpolated the bands from 455 irreducible k-points. The sums over the Fermi surface are at 300 K, without spin–orbit coupling. The plasma frequency is Drude's, unscreened. All electrons are taken to have one mean free path λ, which isn't calculated. Correlations that make electrons heavier are left out.", "These are the figures of the magnetic order that is given, and can change much with that order.", "The remaining notes are on the crystal's structure and ground state.", "Without a U, r²SCAN can turn an insulating oxide or halide with moments into a metal.", "r²SCAN can give a metal moments that are too large, or that the real one lacks, and can choose the wrong order."], "caution": "The crystal's structure or ground state is in some doubt; see the notes after the results.", "structure": {"origin_choice": 2, "cell": {"a": 10.274}, "sites": [["Bi", "16c", 0, 0, 0], ["Rh", "16d", 0.5, 0.5, 0.5], ["O", "8a", 0.125, 0.125, 0.125], ["O", "48f", 0.4187, 0.125, 0.125]], "relaxed_in": "r²SCAN", "starting_structure": "a calculated one from the Materials Project"}, "values": {"plasma_frequency_eV": 2.26, "rms_fermi_velocity_1e5_m_per_s": 2.28, "resistivity_times_mean_free_path_1e-16_ohm_m2": 23.5, "spin_polarisation_of_current_percent": 4}, "ground_state": {"method": "r²SCAN", "program": "dft", "energy_above_hull_meV_per_atom": 0, "magnetic_order": "ferromagnetic", "kind_of_order_is_decided_in_this_method": false}, "notes_on_the_results": {"notes": ["The mean plasma frequency is 1.63 eV for the majority spin and 1.56 eV for the minority spin, which add in squares. In these sums the two spins have 0.20 and 0.27 states per eV and atom, with root-mean-square velocities of 2.53 and 2.08 × 10⁵ m/s. With one relaxation time, the current's spin polarisation is 4%, in favour of the majority spin.", "The remaining notes are on the crystal's structure and ground state.", "The magnetic order is undecided, since the lowest states are too close to rank with confidence."]}, "run_times": {"this_property": ["r²SCAN single point with band energies, 9 runs (22 atoms, 7×7×7 k-mesh, spin-polarised): from 14 s (bands at 20 k-points) to 71 s (bands at 320 k-points) on 16 vCPUs (AMD EPYC), summing to 6.0 min.", "BoltzTraP2, band interpolation and Boltzmann transport, 5 runs (22 atoms, 8 bands): from 4 s (20 irreducible k-points) to 8 s (455 irreducible k-points) on 4 vCPUs (AMD EPYC), summing to 26 s.", "Together these used 99 vCPU-minutes."]}}